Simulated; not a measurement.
{"material": "Pt(001) on SrMoO₄(112) (scheelite structure)", "family": "metal films on oxides and halides", "design": {"metal": "Pt(001)", "substrate": "SrMoO4(112)"}, "interface": "Pt(001) on SrMoO₄(112) (scheelite structure)", "metal_structure": "fcc", "model": "A clean film on a clean face, at 0 K. It is strained to a common cell with at least six of its atoms to a layer, and never to a smaller one or a multiple of that, even where the two lattices match, so it usually meets the face at many different sites. The work of adhesion is the work to part them, or twice the metal's surface energy if that is less. The contact angle follows from it by the Young–Dupré equation.", "method": "r²SCAN+rVV10 with PAW at 450 eV, in the DFT code. The learned potential PET-MAD searched for the face's reconstruction and the film's placing, and DFT relaxed the lowest that it found, with the ceramic's lower half held and the film's outer layers rigid. There is no dipole correction. Each material's crystal and surface energy, and an insulator's band edges, were calculated once beforehand, and aren't among this design's timed runs.", "check_against_measurements": {"summary": "The work of adhesion was compared with published wetting, mostly read at second hand (Harding 1970, Ogino 1973, Li 1992, Gladkikh 2015, and others). Nearly all is of liquid drops, whose works were divided by 0.78, the median ratio of the liquids' measured tensions to the calculated surface energies. On 46 pairs, changes were 0.73 J/m² off, against 0.84 for predicting none, but changes of substrate alone were no better than predicting none, and Fe, Co and Ni on silica came out about 1 J/m² too low. So the least change is supported only for a change of metal. A single contact angle, fitted to all pairs, does better, at 0.60. Pairs that reacted in the laboratory were left out, though some are allowed here, such as Ti on MgO. The angle was not scored, and the height and the barrier are unchecked. Three pairs that were found later, on Y₂O₃ and BaTiO₃, were missed by 0.4 to 0.6 J/m², and leave those figures nearly as they are. Only 16 of the listed crystals were compared, so the rest are unchecked, as are films of Sb, Bi and compounds.", "properties": {"work of adhesion": {"bar": "missed, with an error in a change of 0.73 J/m² where at most 0.45 was allowed, and 73% of signs right where 80% were needed", "least_change_taken_as_resolved": "0.8 J/m²"}}, "failed": {"a work of adhesion's change between two substrates": "an error in a change of 0.68 J/m², against a bar of 0.45 and 0.60 for predicting no change"}}, "known_limit": "The work to part is the strained film's, while the metal's surface energy is the unstrained one. The contact angle, the cap on the work of adhesion and any interface energy therefore mix the two, and may be biased where the strain changes the film's area by over 5%, as it does in this cell. The size of that bias wasn't calculated.", "warnings": ["To fit the cell, the film is strained by over 7% in one direction, far more than a thick film would hold. The work to part is that strained film's, while the metal's surface energy, which sets the contact angle and caps the work of adhesion, is the unstrained one.", "There is no Hubbard U, and no spin unless the metal is a magnet, so electrons that pass to the oxide's cations are poorly described."], "work_of_adhesion_J_per_m2": 0.93, "work_to_part_J_per_m2": 0.93, "work_to_part_before_sides_relax_J_per_m2": 1.23, "work_to_part_by_PET_MAD_J_per_m2": 0.54, "given_back_as_sides_relax_J_per_m2": {"film": 0.1, "ceramic": 0.2}, "contact_angle_degrees": 129, "metal_surface_energy_J_per_m2": 2.5, "ceramic_surface_energy_mean_of_both_faces_J_per_m2": 0.75, "first_layer_above_highest_ceramic_atom_angstrom": 1.32, "first_layer_to_nearest_ceramic_atom": {"Pt–O": {"least_angstrom": 2.13, "mean_angstrom": 2.78, "film_atoms": 13, "film_atoms_near_the_least": 6, "near_means_within_angstrom": 0.35}, "Pt–Sr": {"least_angstrom": 3.25, "mean_angstrom": 3.66, "film_atoms": 13, "film_atoms_near_the_least": 7, "near_means_within_angstrom": 0.35}, "Pt–Mo": {"least_angstrom": 3.07, "mean_angstrom": 3.84, "film_atoms": 13, "film_atoms_near_the_least": 2, "near_means_within_angstrom": 0.35}}, "in_the_top_angstrom_of_a_cell_of_the_bare_face": "2 O", "area_angstrom2": 107.5, "film_principal_strains": [0.076, -0.0022], "angle_as_laid_between_film_shortest_in_plane_bond_and_face_shortest_repeat_degrees": 12.2, "k_mesh": [3, 3, 1], "electron_barrier_with_HSE06_edges_eV": 1.83, "ceramic_HSE06_gap_on_its_mesh_eV": 5.23, "barrier_range_over_the_middle_atoms_eV": 0.6, "barrier_definition": "The bulk's HSE06 conduction edge, lined up on the electrostatic potential at the slab's middle atoms, less the slab's r²SCAN+rVV10 Fermi level. The range is the span of those atoms' line-ups. That span is between single sites of a thin, relaxed slab, and isn't the mean's error. In 173 test designs the innermost atoms alone moved the mean by at most about 0.25 eV.", "bulk_HSE06_and_r2SCAN_edges_seconds_on_16_CPUs": 236, "crystals": ["SrMoO₄ is indexed in I41/a, with a = 5.385 Å, c = 11.894 Å, as DFT relaxed it. It started from the Crystallography Open Database's entry 4001303, which PET-MAD relaxed first."], "structure_relaxed_by_PET_MAD": {"cell_angstrom": [[-7.615, 7.061, 0.0], [-7.615, -7.061, 0.0], [0.0, 0.0, 27.857]], "elements": ["O", "O", "O", "O", "O", "O", "O", "O", "Sr", "Sr", "Mo", "Mo", "Sr", "Sr", "Mo", "Mo", "O", "O", "O", "O", "O", "O", "O", "O", "O", "O", "O", "O", "O", "O", "O", "O", "Mo", "Mo", "Sr", "Sr", "Sr", "Sr", "Mo", "Mo", "O", "O", "O", "O", "O", "O", "O", "O", "O", "O", "O", "O", "O", "O", "O", "O", "Sr", "Sr", "Mo", "Mo", "Sr", "Sr", "Mo", "Mo", "O", "O", "O", "O", "O", "O", "O", "O", "Pt", "Pt", "Pt", "Pt", "Pt", "Pt", "Pt", "Pt", "Pt", "Pt", "Pt", "Pt", "Pt", "Pt", "Pt", "Pt", "Pt", "Pt", "Pt", "Pt", "Pt", "Pt", "Pt", "Pt", "Pt", "Pt", "Pt", "Pt", "Pt", "Pt", "Pt", "Pt", "Pt", "Pt", "Pt", "Pt", "Pt", "Pt", "Pt", "Pt", "Pt", "Pt", "Pt", "Pt", "Pt", "Pt", "Pt", "Pt", "Pt", "Pt", "Pt", "Pt"], "positions_angstrom": [[-9.287, -0.771, 5.5], [-1.672, -0.771, 5.5], [-8.986, -4.62, 6.338], [-8.986, 2.441, 6.338], [-7.15, 4.608, 6.568], [-7.15, -2.454, 6.568], [-6.095, 1.98, 6.823], [-6.095, -5.081, 6.823], [-3.707, 2.868, 7.239], [-11.322, 2.868, 7.239], [-9.571, -0.568, 7.163], [-1.956, -0.568, 7.163], [-13.449, -0.481, 7.258], [-5.834, -0.481, 7.258], [-7.544, -4.057, 7.159], [-7.544, 3.004, 7.159], [-3.451, 0.44, 7.301], [-11.066, 0.44, 7.301], [-10.024, -2.161, 7.852], [-2.409, -2.161, 7.852], [-0.489, 0.089, 7.988], [-8.104, 0.089, 7.988], [-5.3, 4.401, 8.649], [-5.3, -2.66, 8.649], [-7.912, -4.037, 8.914], [-7.912, 3.024, 8.914], [-5.249, 0.282, 9.538], [-12.864, 0.282, 9.538], [-3.442, 2.499, 9.692], [-11.057, 2.499, 9.692], [-9.989, -0.118, 10.152], [-2.374, -0.118, 10.152], [-5.711, 4.433, 10.372], [-5.711, -2.628, 10.372], [-7.615, -6.159, 10.372], [-7.615, 0.902, 10.372], [-9.519, -2.629, 10.372], [-9.519, 4.433, 10.372], [-3.808, 0.902, 10.372], [-11.423, 0.902, 10.372], [-7.14, 5.466, 10.636], [-7.146, -1.606, 10.636], [-6.07, 2.843, 11.084], [-6.042, -4.224, 11.083], [-11.89, -2.005, 11.21], [-4.281, -1.987, 11.206], [-9.071, -4.656, 11.897], [-9.199, 2.251, 11.849], [-4.186, 0.945, 12.105], [-11.78, 0.923, 12.122], [-9.052, -1.738, 12.797], [-9.077, 5.278, 12.668], [-7.11, 0.419, 12.971], [-14.777, 0.415, 12.92], [-6.109, 4.893, 13.324], [-6.14, -2.216, 13.358], [-11.371, -1.164, 13.614], [-3.762, -1.212, 13.571], [-9.573, -4.692, 13.601], [-9.562, 2.408, 13.578], [-5.754, 2.447, 13.632], [-5.769, -4.672, 13.629], [-7.562, -1.182, 13.576], [-7.595, 5.852, 13.47], [-11.04, -3.698, 13.751], [-11.041, 3.386, 13.732], [-2.251, 0.715, 14.074], [-9.827, 0.805, 14.378], [-8.151, -4.026, 14.529], [-8.132, 3.147, 14.269], [-7.816, -1.083, 15.348], [-7.95, 5.905, 15.22], [-22.499, 4.424, 16.725], [-18.568, -0.372, 16.755], [-18.07, -3.081, 16.72], [-21.933, 1.776, 16.764], [-21.295, -0.872, 16.68], [-20.843, -3.626, 16.775], [-20.484, -6.349, 16.612], [-25.458, 1.227, 16.457], [-24.695, -1.453, 16.673], [-24.105, -4.121, 16.531], [-15.622, 0.345, 16.717], [-27.416, -1.98, 16.708], [-19.235, 2.325, 16.711], [-13.904, -0.883, 18.559], [-17.372, 1.295, 18.533], [-16.783, -1.488, 18.515], [-20.925, 3.448, 18.585], [-20.3, 0.707, 18.595], [-19.737, -1.996, 18.577], [-19.13, -4.764, 18.537], [-23.88, 2.815, 18.435], [-23.308, 0.16, 18.466], [-22.709, -2.514, 18.469], [-22.136, -5.212, 18.525], [-26.225, -0.368, 18.549], [-25.602, -3.09, 18.533], [-22.671, 4.52, 20.394], [-18.571, -0.369, 20.394], [-17.985, -3.085, 20.394], [-22.085, 1.804, 20.394], [-21.499, -0.912, 20.394], [-20.914, -3.628, 20.394], [-20.328, -6.344, 20.394], [-25.014, 1.261, 20.394], [-24.428, -1.455, 20.394], [-23.842, -4.171, 20.394], [-15.642, 0.174, 20.394], [-27.357, -1.998, 20.394], [-19.156, 2.347, 20.394], [-13.884, -0.912, 22.357], [-17.399, 1.261, 22.357], [-16.813, -1.455, 22.357], [-20.914, 3.433, 22.357], [-20.328, 0.718, 22.357], [-19.742, -1.998, 22.357], [-19.156, -4.714, 22.357], [-23.842, 2.89, 22.357], [-23.257, 0.174, 22.357], [-22.671, -2.542, 22.357], [-22.085, -5.257, 22.357], [-26.186, -0.369, 22.357], [-25.6, -3.085, 22.357]]}, "structure_relaxed_by_DFT": {"cell_angstrom": [[-7.615, 7.061, 0.0], [-7.615, -7.061, 0.0], [0.0, 0.0, 27.857]], "elements": ["O", "O", "O", "O", "O", "O", "O", "O", "Sr", "Sr", "Mo", "Mo", "Sr", "Sr", "Mo", "Mo", "O", "O", "O", "O", "O", "O", "O", "O", "O", "O", "O", "O", "O", "O", "O", "O", "Mo", "Mo", "Sr", "Sr", "Sr", "Sr", "Mo", "Mo", "O", "O", "O", "O", "O", "O", "O", "O", "O", "O", "O", "O", "O", "O", "O", "O", "Sr", "Sr", "Mo", "Mo", "Sr", "Sr", "Mo", "Mo", "O", "O", "O", "O", "O", "O", "O", "O", "Pt", "Pt", "Pt", "Pt", "Pt", "Pt", "Pt", "Pt", "Pt", "Pt", "Pt", "Pt", "Pt", "Pt", "Pt", "Pt", "Pt", "Pt", "Pt", "Pt", "Pt", "Pt", "Pt", "Pt", "Pt", "Pt", "Pt", "Pt", "Pt", "Pt", "Pt", "Pt", "Pt", "Pt", "Pt", "Pt", "Pt", "Pt", "Pt", "Pt", "Pt", "Pt", "Pt", "Pt", "Pt", "Pt", "Pt", "Pt", "Pt", "Pt", "Pt", "Pt"], "positions_angstrom": [[-9.287, -0.771, 5.5], [-1.672, -0.771, 5.5], [-8.986, -4.62, 6.338], [-8.986, 2.441, 6.338], [-7.15, 4.608, 6.568], [-7.15, -2.454, 6.568], [-6.095, 1.98, 6.823], [-6.095, -5.081, 6.823], [-3.707, 2.868, 7.239], [-11.322, 2.868, 7.239], [-9.571, -0.568, 7.163], [-1.956, -0.568, 7.163], [-13.449, -0.481, 7.258], [-5.834, -0.481, 7.258], [-7.544, -4.057, 7.159], [-7.544, 3.004, 7.159], [-3.451, 0.44, 7.301], [-11.066, 0.44, 7.301], [-10.024, -2.161, 7.852], [-2.409, -2.161, 7.852], [-0.489, 0.089, 7.988], [-8.104, 0.089, 7.988], [-5.3, 4.401, 8.649], [-5.3, -2.66, 8.649], [-7.912, -4.037, 8.914], [-7.912, 3.024, 8.914], [-5.249, 0.282, 9.538], [-12.864, 0.282, 9.538], [-3.442, 2.499, 9.692], [-11.057, 2.499, 9.692], [-9.989, -0.118, 10.152], [-2.374, -0.118, 10.152], [-5.711, 4.433, 10.372], [-5.711, -2.628, 10.372], [-7.615, -6.159, 10.372], [-7.615, 0.902, 10.372], [-9.519, -2.629, 10.372], [-9.519, 4.433, 10.372], [-3.808, 0.902, 10.372], [-11.423, 0.902, 10.372], [-7.142, 5.468, 10.619], [-7.149, -1.606, 10.615], [-6.062, 2.838, 11.069], [-6.031, -4.231, 11.067], [-11.892, -1.994, 11.2], [-4.284, -1.976, 11.2], [-9.064, -4.659, 11.843], [-9.192, 2.26, 11.795], [-4.181, 0.954, 12.103], [-11.774, 0.929, 12.121], [-9.059, -1.72, 12.751], [-9.082, 5.304, 12.636], [-7.099, 0.42, 12.942], [-14.745, 0.418, 12.884], [-6.115, 4.883, 13.263], [-6.154, -2.226, 13.296], [-11.369, -1.173, 13.618], [-3.77, -1.2, 13.575], [-9.569, -4.693, 13.547], [-9.56, 2.405, 13.526], [-5.747, 2.451, 13.624], [-5.759, -4.662, 13.627], [-7.564, -1.182, 13.538], [-7.589, 5.857, 13.428], [-11.035, -3.696, 13.694], [-11.027, 3.4, 13.698], [-2.229, 0.713, 14.023], [-9.825, 0.804, 14.322], [-8.151, -4.026, 14.476], [-8.137, 3.143, 14.228], [-7.813, -1.096, 15.312], [-7.932, 5.891, 15.178], [-22.457, 4.422, 16.649], [-18.568, -0.351, 16.692], [-18.099, -3.066, 16.669], [-21.913, 1.787, 16.71], [-21.284, -0.853, 16.593], [-20.838, -3.584, 16.725], [-20.469, -6.302, 16.603], [-25.418, 1.255, 16.446], [-24.707, -1.454, 16.628], [-24.146, -4.126, 16.491], [-15.671, 0.347, 16.663], [-27.42, -1.964, 16.665], [-19.234, 2.345, 16.644], [-13.928, -0.854, 18.477], [-17.388, 1.303, 18.48], [-16.775, -1.49, 18.426], [-20.92, 3.459, 18.531], [-20.297, 0.717, 18.53], [-19.735, -1.97, 18.521], [-19.15, -4.735, 18.496], [-23.875, 2.828, 18.353], [-23.309, 0.172, 18.374], [-22.719, -2.482, 18.375], [-22.16, -5.162, 18.442], [-26.247, -0.344, 18.488], [-25.629, -3.074, 18.482], [-22.674, 4.533, 20.282], [-18.574, -0.356, 20.282], [-17.988, -3.071, 20.282], [-22.088, 1.817, 20.282], [-21.503, -0.899, 20.282], [-20.917, -3.614, 20.282], [-20.331, -6.33, 20.282], [-25.017, 1.274, 20.282], [-24.432, -1.442, 20.282], [-23.846, -4.158, 20.282], [-15.645, 0.188, 20.282], [-27.36, -1.985, 20.282], [-19.16, 2.36, 20.282], [-13.888, -0.899, 22.245], [-17.402, 1.274, 22.245], [-16.816, -1.442, 22.245], [-20.917, 3.447, 22.245], [-20.331, 0.731, 22.245], [-19.745, -1.985, 22.245], [-19.16, -4.701, 22.245], [-23.846, 2.904, 22.245], [-23.26, 0.188, 22.245], [-22.674, -2.528, 22.245], [-22.088, -5.244, 22.245], [-26.189, -0.355, 22.245], [-25.603, -3.071, 22.245]]}, "run_times": ["search of a film's placings with PET-MAD (124 atoms): 87 s on 16 vCPUs (Intel Xeon).", "r²SCAN+rVV10 relaxation of a slab, 5 runs (52 to 124 atoms): 49 to 661 s each on 16 vCPUs (AMD EPYC).", "r²SCAN+rVV10 levels of a slab (124 atoms): 99 s on 16 vCPUs (AMD EPYC)."]}